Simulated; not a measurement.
{"subject": "Segregation of H as an interstitial, at charge +1, to the Σ5 (210)[001] symmetric tilt boundary of Si (diamond)", "series": ["Guests as interstitials at the Σ5 (210)[001] symmetric tilt boundary of Si (diamond), in which the guest or its charge changes", "H as an interstitial, at charge +1, at the grain boundaries of Si (diamond), in which the boundary changes"], "method": "Plane-wave PAW r²SCAN, at a cutoff of 510 eV, with no spin–orbit coupling, zero-point energy or entropy. The periodic cell has 144 sites and one guest for every 0.99 nm² of the boundary, 10.2 Å from its images. Its size is fixed, and its second boundary is 14.6 Å away. The learned potential PET-MAD proposed forms at the boundary from 94 starts, and another from 206 more. r²SCAN relaxed 26 of those forms, mostly the likeliest to be lowest, and then 9 distortions of its lowest. The perfect crystal, in a cell of 216 sites, was searched likewise. Throughout, the perfect crystal included, the guest is an added atom. It may prefer another sort of site, which isn't compared here. A guest beside a vacancy wasn't tried, and a large one may lie lower there. Relaxations ran to 0.015 eV/Å, looser than the program's default, on 5 k-points with a Gaussian smearing of 0.01 eV. Each energy is a single point, with a search for lower electronic states, extrapolated to no smearing. The other cells' meshes are about as dense. The other methods are such single points on r²SCAN's lowest structures, scaled to their own volume of Si: HSE06 (480 eV, lengths × 0.999), DD-PBE0 (480 eV, lengths × 1.0024) and PBEsol (480 eV, lengths × 0.9978). DD-PBE0 is the dielectric-dependent hybrid, with 8.5% of exact exchange, from r²SCAN's ε∞ of the crystal. The hybrids' search is the program's lighter one, without its test of stability. The cell's charge is fixed, on a uniform background. No energy or level is corrected for its images, whose effect only partly cancels between sites, and the boundary has no space charge of its own. Levels are one-electron energies, averaged over the k-points and counted from the perfect crystal's valence edge in the same method. Up to four near the gap are listed, if they lie in it or have a fifth of their weight near the guest. Neighbours are an element's atoms up to 1.25 times as far as its nearest. A Bader charge is left out where the program warned that the basins are ill-defined. A segregation energy is a form's energy less that of the guest's lowest form in the perfect crystal, so a negative one means that the boundary binds it. For that, the perfect crystal's form was copied to places in the middle of a grain of the same cell and relaxed there, and their mean is the zero. The other methods take one copy, and are corrected by how far that lies from the mean in r²SCAN. Whether the guest would dissolve or precipitate isn't tested.", "known_errors": "In our tests on 11 cases in semiconductors, twice the area moved the lowest segregation energy by 0.02 eV on average (5% of the mean size, and at most 0.15 eV). Harder searches on other potentials found a form over 0.05 eV lower, in the bulk or at the boundary, in none of 20 random cases.", "lab_check": "Too few measurements could be compared to pass or fail our segregation energies in semiconductors. The mean error of r²SCAN was 0.62 eV for 3 enthalpies in polycrystalline Si (52% of their size, with all of ours too weakly bound). The median of three of our higher-energy boundaries stood for a polycrystal.", "clean_boundary": {"method": "r²SCAN", "crystal": "diamond", "sigma": 5, "disorientation_deg": 36.87, "energy_J_m2": 0.424, "excess_volume_A": 0.03, "work_of_separation_J_m2": 2.96, "roomiest_hole_radius_A": 2.53, "roomiest_hole_radius_in_the_bulk_A": 2.36, "repeat_in_coincidence_cells": 1, "found_by": "A search of 1,396 trials on interatomic potentials, ranked by the learned PET-MAD, varied the grains' slide, the boundary's number of atoms and its repeat, at the crystal's composition. r²SCAN relaxed the lowest candidates, and this is the lowest of those that ended soundly, or the simplest that ties with it."}, "gap_of_the_perfect_crystal_eV": {"r²SCAN": 0.77, "HSE06": 1.14, "DD-PBE0": 0.99, "PBEsol": 0.47}, "in_the_perfect_crystal": [{"form": "interstitial", "r²SCAN": {"nearest_site_of_the_clean_cell_A": 1.18, "guest_to_neighbours_A": {"Si": [1.58, 1.58]}, "guest_Voronoi_volume_A3": 18.4, "largest_move_of_the_host_A": 0.41, "guest_Bader_charge_e": -0.77, "levels": [{"eV": 0.74, "filling": 0.0, "share_on_the_guest": 0.07, "share_within_3.2_A": 0.39}]}}], "in_a_grains_middle": [{"form": "interstitial", "r²SCAN": {"nearest_site_of_the_clean_cell_A": 1.18, "guest_to_neighbours_A": {"Si": [1.59, 1.59]}, "guest_Voronoi_volume_A3": 18.4, "largest_move_of_the_host_A": 0.41, "guest_Bader_charge_e": -0.76, "levels": [{"eV": 0.66, "filling": 0.0, "share_on_the_guest": 0.08, "share_within_3.2_A": 0.47}], "copies_from_their_mean_eV": [-0.03, -0.03, 0.01, 0.01, 0.01, 0.02]}, "HSE06": {"levels": [{"eV": 1.04, "filling": 0.0, "share_on_the_guest": 0.07, "share_within_3.2_A": 0.44}]}}], "at_the_boundary": [{"form": "interstitial, on the plane", "such_places_per_nm2": 3.02, "r²SCAN": {"nearest_site_of_the_clean_cell_A": 1.3, "guest_to_neighbours_A": {"Si": [1.66, 1.66]}, "guest_Voronoi_volume_A3": 19.7, "largest_move_of_the_host_A": 0.36, "levels": [{"eV": 0.71, "filling": 0.0, "share_on_the_guest": 0.1, "share_within_3.2_A": 0.48}], "segregation_energy_eV": -0.38}, "HSE06": {"levels": [{"eV": 1.1, "filling": 0.0, "share_on_the_guest": 0.09, "share_within_3.2_A": 0.46}]}}, {"form": "interstitial, 0.4 Å from the plane", "such_places_per_nm2": 6.04, "r²SCAN": {"nearest_site_of_the_clean_cell_A": 1.22, "guest_to_neighbours_A": {"Si": [1.62, 1.63]}, "guest_Voronoi_volume_A3": 17.1, "largest_move_of_the_host_A": 0.4, "levels": [{"eV": 0.67, "filling": 0.0, "share_on_the_guest": 0.07, "share_within_3.2_A": 0.45}], "segregation_energy_eV": -0.34}}, {"form": "interstitial, on the plane", "such_places_per_nm2": 3.02, "r²SCAN": {"nearest_site_of_the_clean_cell_A": 1.38, "guest_to_neighbours_A": {"Si": [1.64, 1.64]}, "guest_Voronoi_volume_A3": 16.7, "largest_move_of_the_host_A": 0.28, "guest_Bader_charge_e": -0.75, "levels": [{"eV": 0.86, "filling": 0.0, "share_on_the_guest": 0.04, "share_within_3.2_A": 0.28}], "segregation_energy_eV": -0.33}}, {"form": "interstitial, 1.8 Å from the plane", "such_places_per_nm2": 6.04, "r²SCAN": {"nearest_site_of_the_clean_cell_A": 1.23, "guest_to_neighbours_A": {"Si": [1.64, 1.66]}, "guest_Voronoi_volume_A3": 18.6, "largest_move_of_the_host_A": 0.43, "levels": [{"eV": 0.58, "filling": 0.0, "share_on_the_guest": 0.1, "share_within_3.2_A": 0.52}], "segregation_energy_eV": -0.33}}, {"form": "interstitial, 1.9 Å from the plane", "such_places_per_nm2": 6.04, "r²SCAN": {"nearest_site_of_the_clean_cell_A": 1.35, "guest_to_neighbours_A": {"Si": [1.59, 1.63]}, "guest_Voronoi_volume_A3": 16.1, "largest_move_of_the_host_A": 0.27, "guest_Bader_charge_e": -0.79, "levels": [{"eV": 0.86, "filling": 0.0, "share_on_the_guest": 0.03, "share_within_3.2_A": 0.24}], "segregation_energy_eV": -0.12}}, {"form": "interstitial, 0.8 Å from the plane", "such_places_per_nm2": 6.04, "r²SCAN": {"nearest_site_of_the_clean_cell_A": 1.37, "guest_to_neighbours_A": {"Si": [1.61, 1.64]}, "guest_Voronoi_volume_A3": 18.2, "largest_move_of_the_host_A": 0.27, "guest_Bader_charge_e": -0.77, "levels": [{"eV": 0.86, "filling": 0.0, "share_on_the_guest": 0.04, "share_within_3.2_A": 0.25}], "segregation_energy_eV": -0.11}}], "lowest_form": {"segregation_energy_eV": {"r²SCAN": -0.38, "HSE06": -0.36, "DD-PBE0": -0.35, "PBEsol": -0.35}, "agreement": "The methods agree on the sign. In r²SCAN, HSE06, DD-PBE0 and PBEsol the boundary binds the guest. They span 0.03 eV, or 8% of the largest."}, "structure": {"about": "The lowest form at the boundary, relaxed in r²SCAN, in Å, from the guest outwards. The boundary is normal to z.", "cell": [[8.166, 6.087, 0.0], [-8.166, 6.087, 0.0], [0.0, 0.0, 29.277]], "atoms": "H 0.00 0.00 0.00; Si 0.63 0.55 -1.43; Si -0.63 0.55 1.43; Si -1.81 -1.37 1.94; Si 1.81 -1.37 -1.94; Si -1.84 2.40 0.75; Si 1.84 2.40 -0.75; Si -0.98 1.16 -3.05; Si 0.99 1.16 3.05; Si -2.72 -2.33 0.00; Si 2.72 -2.33 0.00; Si 0.00 3.75 0.00; Si -0.91 -3.71 -0.76; Si 0.91 -3.71 0.76; Si 0.37 -3.10 -2.60; Si -0.37 -3.10 2.60; Si -3.69 -1.30 -1.87; Si 3.69 -1.30 1.87; Si -2.31 -0.69 -3.68; Si 2.31 -0.69 3.68; Si -3.65 2.37 -0.78; Si 3.65 2.37 0.78; Si -2.35 3.03 -2.59; Si 2.35 3.03 2.59; Si -3.18 -0.67 3.71; Si 3.18 -0.67 -3.71; Si -3.11 3.01 2.60; Si 3.12 3.01 -2.60; Si -4.98 0.48 -1.11; Si 4.99 0.48 1.11; Si -0.98 -2.50 -4.39; Si 0.98 -2.50 4.39; Si 0.40 1.74 -4.89; Si -0.40 1.74 4.89; Si -0.96 4.77 -1.87; Si 0.96 4.77 1.87; Si -4.51 1.14 2.96; Si 4.52 1.14 -2.96; Si 1.77 -0.07 -5.51; Si -1.77 -0.07 5.51; Si 1.75 3.60 -4.38; Si -1.75 3.60 4.38; Si -5.92 0.49 1.11; Si 5.93 0.49 -1.11; Si 0.41 -1.88 -6.17; Si -0.41 -1.88 6.18; Si 0.43 5.41 -3.66; Si -0.42 5.41 3.66; Si -3.68 -0.07 -5.50; Si 3.69 -0.07 5.50; Si -4.48 -2.50 4.41; Si 4.48 -2.50 -4.40; Si -6.39 1.13 -2.97; Si 6.39 1.13 2.97; Si -0.96 2.34 -6.72; Si 0.96 2.34 6.72; Si -5.06 1.73 -4.85; Si 5.06 1.73 4.85; Si -2.33 0.54 -7.34; Si 2.33 0.54 7.34; Si -5.83 1.73 4.85; Si 5.83 1.73 -4.85; Si -2.30 4.21 -6.18; Si 2.30 4.21 6.18; Si 1.76 -3.75 -6.69; Si -1.76 -3.75 6.69; Si -3.11 0.54 7.35; Si 3.12 0.54 -7.34; Si -0.96 -1.27 -7.98; Si 0.97 -1.27 7.98; Si -5.03 -1.88 -6.17; Si 5.03 -1.88 6.17; Si -4.48 2.34 6.69; Si 4.48 2.34 -6.69; Si 0.42 2.96 -8.52; Si -0.42 2.96 8.52; Si -7.21 -0.07 5.49; Si 7.21 -0.07 -5.49; Si 0.39 -5.55 -7.33; Si -0.39 -5.55 7.33; Si -4.48 -1.27 7.99; Si 4.48 -1.27 -7.98; Si -2.31 -3.13 -8.50; Si 2.31 -3.13 8.50; Si 1.77 1.14 -9.18; Si -1.77 1.14 9.18; Si -3.13 -3.13 8.50; Si 3.14 -3.13 -8.50; Si 0.39 -0.66 -9.82; Si -0.38 -0.66 9.82; Si -3.68 1.14 -9.18; Si 3.68 1.14 9.18; Si -6.41 -1.27 -7.98; Si 6.41 -1.27 7.98; Si -0.95 -4.95 -9.17; Si 0.96 -4.95 9.17; Si 1.74 -2.52 -10.28; Si -1.74 -2.52 10.28; Si -0.98 3.57 -10.29; Si 0.98 3.57 10.29; Si -5.06 -0.65 -9.82; Si 5.06 -0.65 9.82; Si -3.70 -2.52 -10.28; Si 3.71 -2.52 10.28; Si -2.29 1.75 -11.00; Si 2.30 1.75 11.00; Si -5.83 -0.65 9.82; Si 5.83 -0.65 -9.82; Si 3.15 1.75 -11.00; Si -3.15 1.75 11.00; Si -0.94 -0.06 -11.69; Si 0.95 -0.06 11.69; Si 0.43 -4.34 -11.00; Si -0.42 -4.34 11.00; Si -2.34 -1.93 -12.06; Si 2.34 -1.93 12.06; Si -4.50 -0.06 11.70; Si 4.50 -0.06 -11.70; Si 3.10 -1.93 -12.06; Si -3.10 -1.93 12.06; Si 0.38 4.16 -12.07; Si -0.38 4.16 12.07; Si 1.75 2.39 -12.78; Si -1.75 2.39 12.78; Si -6.39 -0.06 -11.69; Si 6.39 -0.06 11.69; Si -0.97 -3.69 -12.78; Si 0.97 -3.69 12.78; Si -3.69 2.39 -12.78; Si 3.70 2.39 12.78; Si 0.48 0.59 -13.53; Si -0.48 0.59 13.53; Si 1.81 -1.29 -13.88; Si -1.81 -1.29 13.88; Si -3.63 -1.29 -13.88; Si 3.64 -1.29 13.88; Si -4.97 0.59 -13.53; Si 4.97 0.59 13.53; Si -0.91 4.80 -13.88; Si 0.91 4.80 13.88; Si -5.92 0.59 13.53; Si 5.92 0.59 -13.53; Si 0.00 -2.67 -14.64; Si -2.72 3.42 -14.64; Si 2.72 3.42 14.64"}, "run_times": ["relaxations with the learned potential PET-MAD, which propose the guest's sites, 2 runs (144 to 216 atoms): 277 to 428 s each on 16 vCPUs (AMD EPYC).", "r²SCAN relaxation, 57 runs (144 to 217 atoms): 95 to 1,165 s each on 8 vCPUs (AMD EPYC, Intel Xeon, Intel Xeon Platinum 8488C).", "drawing starts for a learned potential, 2 runs (144 to 216 atoms): 4 to 6 s each on 4 vCPUs (AMD EPYC).", "relaxations with a learned potential, and not DFT, 2 runs (145 to 217 atoms): 6 to 23 s each on one shared H100.", "r²SCAN relaxation, 3 runs (217 atoms): 199 to 655 s each on 16 vCPUs (Intel Xeon, Intel Xeon 6975P-C).", "r²SCAN single point, with a search for lower electronic states, in the DFT code (216 atoms): 274 s on 16 vCPUs (AMD EPYC).", "r²SCAN single point, with a search for lower electronic states, in the DFT code (217 atoms): 18 s on one H200.", "r²SCAN single point, with a search for lower electronic states, in the DFT code, 13 runs (144 to 145 atoms): 281 to 1,833 s each on 8 vCPUs (AMD EPYC, AMD EPYC 9755, Intel Xeon, Intel Xeon 6975P-C, Intel Xeon Platinum 8488C).", "r²SCAN band edges of the perfect crystal (2 atoms): 3 s on 16 vCPUs (AMD EPYC).", "HSE06 stresses of the perfect crystal, for its lattice, in the DFT code (2 atoms): 7 s on 16 vCPUs (AMD EPYC).", "HSE06 single point, with a search for lower electronic states, in the DFT code, 2 runs (145 atoms): 31 to 39 s each on one H100.", "HSE06 single point, with a search for lower electronic states, in the DFT code (144 atoms): 26 s on one H200.", "HSE06 band edges of the perfect crystal (2 atoms): 5 s on 16 vCPUs (AMD EPYC).", "r²SCAN electronic permittivity of the perfect crystal (2 atoms): 3 s on 16 vCPUs (AMD EPYC).", "DD-PBE0 stresses of the perfect crystal, for its lattice, in the DFT code (2 atoms): 12 s on 16 vCPUs (AMD EPYC).", "DD-PBE0 single point, with a search for lower electronic states, in the DFT code, 2 runs (145 atoms): 30 to 32 s each on one H100.", "DD-PBE0 single point, with a search for lower electronic states, in the DFT code (144 atoms): 27 s on one H200.", "DD-PBE0 band edges of the perfect crystal (2 atoms): 6 s on 16 vCPUs (AMD EPYC).", "PBEsol stresses of the perfect crystal, for its lattice, in the DFT code (2 atoms): 3 s on 16 vCPUs (AMD EPYC).", "PBEsol single point, with a search for lower electronic states, in the DFT code, 2 runs (145 atoms): 326 to 331 s each on 8 vCPUs (AMD EPYC 9755).", "PBEsol single point, with a search for lower electronic states, in the DFT code, in which at least one calculation stopped for want of memory: 230 s on 8 vCPUs (AMD EPYC).", "PBEsol single point, with a search for lower electronic states, in the DFT code (144 atoms): 11 s on one H200.", "PBEsol band edges of the perfect crystal (2 atoms): 3 s on 16 vCPUs (AMD EPYC)."]}